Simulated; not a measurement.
{"formula": "MgTiO3", "space_group": "R-3", "property": "large polarons", "method": {"name": "r²SCAN, by Fröhlich's model and Feynman's solution of it, from the band masses, the Born charges and the vibrations at Γ", "program": "dft", "known_error": "In our tests on six simple semiconductors and halides, the electrons' coupling lay within 20% of the value that follows from measurements in five (listed by Devreese, arXiv:cond-mat/0004497) and was half of it in CuCl (whose measured phonon we took from memory), and holes, edges of d or f bands and compounds of Pb, Bi or Po weren't tested."}, "notes": ["Masses are in electron masses, at the polar phonons' energy from each band edge, and α is the Fröhlich coupling. The model leaves out short-range forces, which can trap a carrier whatever its α.", "Here k is in the reciprocal vectors of the cell that is given.", "The remaining notes are on the crystal's structure and ground state.", "In a wide-gap oxide of Ti, V, Nb, Ta, Mo or W, the gap in r²SCAN is typically 0 to 15% below the measured edge of absorption, by our tests."], "values": {"electron_frohlich_coupling": 5.3, "electron_polaron_binding_meV": null, "electron_polaron_mass_m_e": null, "hole_frohlich_coupling": null, "hole_polaron_binding_meV": null, "hole_polaron_mass_m_e": null, "mean_longitudinal_polar_phonon_meV": 88}, "structure": {"cell": {"a": 5.054, "c": 13.879}, "sites": [["Mg", "6c", 0, 0, 0.1454], ["Ti", "6c", 0, 0, 0.356], ["O", "18f", 0.0177, 0.3717, 0.92]], "relaxed_in": "r²SCAN", "starting_structure": "a measured one from the Crystallography Open Database"}, "ground_state": {"method": "r²SCAN", "program": "dft", "energy_above_hull_meV_per_atom": 0, "magnetic_order": "none"}, "notes_on_the_results": {"notes": ["ε∞ is 4.38 and ε₀ is 18.0, and 1/ε∞ − 1/ε₀, as a mean over directions, is 0.172. The longitudinal polar modes that screen most lie between 58 and 101 meV.", "Electrons, at a point near k = (0.17, 0.33, 0.46): the conductivity mass is 4.5, and α uses ⟨√m⟩² = 6.0. Summed over the polar modes, α is 5.30, and with a mean phonon of 88 meV the length √(ħ/2mω) is 2.7 Å. The polaron is bound by 505 meV, and its mass is 49. With the band's anisotropy, the coupling is taken to add to the polaron's mass as α = 6.64 would in a round band. By direction and band, the masses run from about 2.1 to 16 or more, so one mass stands for them only roughly. The polaron's binding and mass count as no value, and α is rough, since the length is too short for a model that treats the crystal as a continuum.", "Holes, at a point near k = (0.43, −0.41, 0.33): the conductivity mass is 2.9, and α uses ⟨√m⟩² = 3.6. Summed over the polar modes, α is 4.12, and with a mean phonon of 88 meV the length √(ħ/2mω) is 3.5 Å. The polaron is bound by 385 meV, and its mass is 8.9. By direction and band, the masses run from about 1.8 to 7.7 or more, so one mass stands for them only roughly. So heavy a carrier, with so short a length, may really be a small polaron, which this model doesn't describe. None of these numbers for the holes counts as a value, since in r²SCAN another valley, or a flat stretch of the band, lies within 0.05 eV of their edge, and the model leaves that out."]}, "run_times": {"this_property": ["r²SCAN DFPT Γ-point phonons, permittivity and Born charges with their ground state (10 atoms, 98 k-points): 79 s on 16 vCPUs (Intel Xeon).", "r²SCAN single point with band energies, 2 runs (10 atoms, 98 k-points, bands at 393 k-points): 5 to 6 s each on 16 vCPUs (AMD EPYC).", "r²SCAN single point with band energies, 4 runs (10 atoms, 98 k-points): from 2 s (bands at 1 k-point) to 4 s (bands at 15 k-points) on 4 vCPUs (Intel Xeon), summing to 13 s.", "Together these used 25 vCPU-minutes."]}}